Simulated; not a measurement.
{"formula": "PtSiS", "space_group": "P2_13", "property": "relaxed structure and formation energy", "method": {"name": "r²SCAN", "program": "our DFT code", "known_error": "On compounds other than oxides and halides in our tests, it missed measured formation enthalpies by 0.06 eV per atom and volumes by 1.6% on average. Its competing phases and elements may have used any of our builds. Put on one zero, their energies agreed within 0.13 meV per atom in nine of ten, but about one magnetic run in fifty ended in another state."}, "notes": ["A learned potential took the relaxation's first steps, and DFT finished it. No distortion of lower symmetry was looked for, except any that an order of spins or orbitals brings, so the crystal may be unstable against one.", "The values with spin–orbit coupling rest on a further run, with no atom moved. All the others leave it out. In our tests on six compounds, our DFT code and VASP differed by 0.01 eV per atom on average in the coupling's effect on the formation energy.", "The hull is built from a list of measured and predicted phases of these elements, in the same method. Most of those were relaxed by a learned potential and then loosely by DFT, which in a few left the potential's cell as it was.", "In our tests the cohesive energies of 22 transition metals missed by 0.4 eV per atom on average, and a compound carries its elements' errors in proportion.", "The formation energy is relative to fcc Pt, diamond Si and orthorhombic S₈.", "The gap in r²SCAN is typically 20 to 30% too narrow, by our tests."], "values": {"formation_energy_eV_per_atom": -0.794, "energy_above_hull_meV_per_atom": 36, "cohesive_energy_eV_per_atom": 5.23, "band_gap_eV": 1.58, "gap_is_direct": false, "least_direct_gap_eV": 1.84, "density_g_per_cm3": 8.65, "volume_Å3_per_atom": 16.33, "magnetic_order": "none", "formation_energy_with_spin_orbit_eV_per_atom": -0.781, "band_gap_with_spin_orbit_eV": 1.58, "least_direct_gap_with_spin_orbit_eV": 1.79, "dimensions_of_bonding": 3, "is_polar": false, "nearest_neighbours_Å": {"Si–S": 2.21, "Pt–Si": 2.39}, "neighbours": {"Pt": "3 Si at 2.39 Å and 3 S at 2.49 Å", "Si": "1 S at 2.21 Å and 3 Pt at 2.39 Å [6 more S at 3.30 to 3.36 Å]", "S": "1 Si at 2.21 Å and 3 Pt at 2.49 Å [SSiPt₃ tetrahedron, angles 103 to 115°]"}, "shortest_distances_of_other_pairs_Å": {"Si–Si": 3.57}, "lowest_mixture_of_other_formulas": [{"formula": "Pt2Si", "space_group": "I4/mmm", "share_of_atoms": 0.5, "formation_energy_eV_per_atom": -0.769, "structure_is_from": "the Materials Project"}, {"formula": "SiS2", "space_group": "Ibam", "share_of_atoms": 0.5, "formation_energy_eV_per_atom": -0.759, "structure_is_from": "the Materials Project"}], "energy_above_that_mixture_meV_per_atom": -30}, "structure": {"cell": {"a": 5.808}, "sites": [["Pt", "4a", 0.2597, 0.2597, 0.2597], ["Si", "4a", 0.8574, 0.8574, 0.8574], ["S", "4a", 0.6374, 0.6374, 0.6374]], "relaxed_in": "r²SCAN", "before_relaxation": {"source": "a guess, made by putting other elements into another crystal's structure, and relaxing or resizing it with learned potentials", "space_group": "P2_13", "cell": {"a": 5.826}, "sites": [["Pt", "4a", 0.2593, 0.2593, 0.2593], ["Si", "4a", 0.8594, 0.8594, 0.8594], ["S", "4a", 0.6394, 0.6394, 0.6394]]}}, "notes_on_the_results": {"notes": ["Through its 3 S, Pt shares corners with 6 Pt (Pt–S–Pt 115°). That count leaves out Si.", "The crystal lies 36 meV per atom above another structure of this formula, one built by analogy with a form of PtGeS, in space group Pca2_1. That structure has a formation energy of −0.830 eV per atom and 16.3 Å³ per atom, and is listed with 12 atoms in its primitive cell. On its own mesh of k-points, that structure's gap is 1.6 eV in r²SCAN.", "The relaxed crystal is itself among the listed phases, one built by analogy with a form of PtSnS.", "No moments survive from a start with parallel spins.", "The band gap is indirect, from a point near k = (0.4, 0.4, 0) to a point near k = (0.3, 0, 0). The least direct gap lies at a point near k = (0.37, 0.32, 0). Here k is in the reciprocal axes of the conventional cell."]}, "run_times": {"relaxation_and_ground_state": ["The learned potential PET-MAD, first guess at the structure, which DFT may not use (12 atoms): 12 s on 4 vCPUs (AMD EPYC).", "Our DFT code, r²SCAN single point, 3 runs (12 atoms): from 6 s (32 k-points) to 11 s (54 k-points, spin-polarised) on 4 vCPUs (AMD EPYC), summing to 27 s.", "Our DFT code, r²SCAN relaxation (12 atoms, 54 k-points, 5 steps): 10 s on 4 vCPUs (AMD EPYC).", "Our DFT code, r²SCAN single point with band energies, 5 runs (12 atoms, 54 k-points): from 9 s (bands at 15 k-points) to 17 s (bands at 53 k-points) on 4 vCPUs (AMD EPYC), summing to 59 s.", "Our DFT code, r²SCAN+SOC single point with band energies, 2 runs (12 atoms, 32 k-points, bands at 12 k-points): 8 to 9 s each on 16 vCPUs (AMD EPYC).", "Together these used 12 vCPU-minutes."]}}